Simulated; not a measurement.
{"formula": "TlAgMg2S4", "space_group": "I-42m", "property": "band gap", "method": {"name": "HSE06, without phonons or spin–orbit coupling, but for the values that name the coupling", "program": "dft", "known_error": "In our tests on 80 compounds of Cu or Ag, HSE06 missed the measured gap by 0.35 eV on average, and was usually too narrow."}, "notes": ["The change that spin–orbit coupling makes to the gap is from HSE06 made self-consistent with it."], "structure": {"cell": {"a": 5.834, "c": 11.333}, "sites": [["Tl", "2a", 0, 0, 0], ["Ag", "2b", 0, 0, 0.5], ["Mg", "4d", 0, 0.5, 0.25], ["S", "8i", 0.2507, 0.2507, 0.3674]], "relaxed_in": "r²SCAN", "starting_structure": "a calculated one from the Alexandria database"}, "values": {"band_gap_eV": 2.03, "gap_type": "direct", "valence_top_at": "Γ", "conduction_bottom_at": "Γ", "least_direct_gap_eV": 2.03, "band_gap_with_spin_orbit_eV": 2.04, "least_direct_gap_with_spin_orbit_eV": 2.04}, "ground_state": {"method": "r²SCAN", "program": "dft", "energy_above_hull_meV_per_atom": 30, "band_gap_eV": 1.41, "band_gap_with_spin_orbit_eV": 1.4, "magnetic_order": "none"}, "run_times": {"this_property": ["HSE06 single point with band energies (8 atoms, 75 k-points, bands at 5 k-points): 9 s on 16 vCPUs (AMD EPYC).", "HSE06 single point (8 atoms, 16 k-points): 3 s on 16 vCPUs (AMD EPYC).", "HSE06+SOC single point (8 atoms, 16 k-points): 12 s on 16 vCPUs (AMD EPYC).", "Together these used 6.4 vCPU-minutes."]}}